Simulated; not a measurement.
{"formula": "Nb2BS", "space_group": "P6_3/mmc", "property": "electric field gradients and quadrupole couplings", "method": {"name": "r²SCAN", "program": "dft", "known_error": "In our tests on 74 crystals, 83 quadrupole couplings of various elements lay typically 10% from the measured ones, and within 25% four times in five, though small ones can be far off."}, "notes": ["The gradients are for atoms at rest. Vzz is the tensor's principal value of largest size. A coupling is the size of eQVzz/h, for the isotope's tabulated quadrupole moment Q (Stone, IAEA, INDC(NDS)-0833, 2021)."], "caution": "Some of these results are doubtful; see the notes after them.", "values": {"sites": {"Nb": {"Vzz_1e21_V_per_m2": 1.29, "asymmetry": 0.0, "isotope": "93Nb", "quadrupole_coupling_size_MHz": 10.0, "highest_NQR_line_MHz": 1.67}, "B": {"Vzz_1e21_V_per_m2": 0.24, "asymmetry": 0.0, "Vzz_axis": "along c", "isotope": "11B", "quadrupole_coupling_size_MHz": 0.237, "highest_NQR_line_MHz": 0.118}, "S": {"Vzz_1e21_V_per_m2": 2.09, "asymmetry": 0.0, "isotope": "33S", "quadrupole_coupling_size_MHz": 3.5, "highest_NQR_line_MHz": 1.75}}}, "structure": {"cell": {"a": 3.365, "c": 11.594}, "sites": [["Nb", "4f", "1/3", "2/3", 0.6002], ["B", "2a", 0, 0, 0], ["S", "2c", "1/3", "2/3", 0.25]], "relaxed_in": "r²SCAN", "starting_structure": "a calculated one from the Materials Project"}, "ground_state": {"method": "r²SCAN", "program": "dft", "energy_above_hull_meV_per_atom": 0, "magnetic_order": "none"}, "notes_on_the_results": {"notes": ["By Löwdin's projections, B's p orbital along the axis of Vzz holds 0.90 electrons, and the two across it 0.90 each on average. These counts move charge from anions to cations, so they compare only between sites with like neighbours, and to about 0.03 electron. In our tests an imbalance of under 0.2 electron followed the gradient poorly.", "At Nb and S, a coarser mesh of k-points may change the gradient by up to a quarter, or by 0.04 × 10²¹ V/m² where it is small."]}, "run_times": {"this_property": ["r²SCAN single point with electric field gradients (8 atoms, 4,032 k-points): 6 s on 16 vCPUs (AMD EPYC).", "r²SCAN single point with electric field gradients (8 atoms, 2,166 k-points): 15 s on 4 vCPUs (AMD EPYC).", "r²SCAN single point (8 atoms, 1,125 k-points): 12 s on 4 vCPUs (AMD EPYC).", "Together these used 3.4 vCPU-minutes."]}}